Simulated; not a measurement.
{"formula": "HfCrRuGa", "space_group": "F-43m", "property": "relaxed structure and formation energy", "method": {"name": "r²SCAN", "program": "dft", "known_error": "On magnetic metals in our tests, it missed measured formation enthalpies by 0.08 eV per atom and volumes by 2% on average. Its competing phases and elements may have used any of our builds. Put on one zero, their energies agreed within 0.13 meV per atom in nine of ten, but about one magnetic run in fifty ended in another state."}, "notes": ["A learned potential took the relaxation's first steps, and DFT finished it. No distortion of lower symmetry was looked for, except any that an order of spins or orbitals brings, so the crystal may be unstable against one.", "The values with spin–orbit coupling rest on a further run, with no atom moved and the spins started along c. All the others leave it out.", "The hull is built from a list of measured and predicted phases of these elements, in the same method. Most of those were relaxed by a learned potential and then loosely by DFT, which in a few left the potential's cell as it was.", "In our tests the cohesive energies of 22 transition metals missed by 0.4 eV per atom on average, and a compound carries its elements' errors in proportion.", "Our list of phases has no other structure of this formula, so none was compared.", "r²SCAN puts the magnetic metals Cr, Fe and Co too low in energy beside many of their compounds, so one that has been made can seem unstable, most of all where that element is among its competing phases. In our tests, the formation energies of CoSb, Co₂P, Zr₂Co, HfCo₂, FeGe, FeSi and Cr₃Si lay about 0.1 to 0.2 eV per atom above measured ones, but those of Pt's alloys with Cr or Fe (CrPt₃, FePt, FePt₃ and Fe₃Pt) lay about as far below.", "r²SCAN can give a metal moments that are too large, or that the real one lacks, and can choose the wrong order."], "caution": "Some of these results are doubtful; see the notes after them.", "values": {"formation_energy_eV_per_atom": -0.482, "energy_above_hull_meV_per_atom": 41, "cohesive_energy_eV_per_atom": 5.23, "band_gap_eV": 0.0, "states_at_fermi_level_per_eV_per_atom": 0.02, "unenhanced_sommerfeld_coefficient_mJ_per_K2_per_mol_of_atoms": 0.05, "density_g_per_cm3": 10.85, "volume_Å3_per_atom": 15.35, "magnetic_order": "ferromagnetic", "kind_of_order_is_decided_in_this_method": true, "net_moment_μB_per_formula_unit": 3.0, "formation_energy_with_spin_orbit_eV_per_atom": -0.485, "band_gap_with_spin_orbit_eV": 0.0, "states_at_fermi_level_with_spin_orbit_per_eV_per_atom": 0.02, "dimensions_of_bonding": 3, "is_polar": false, "nearest_neighbours_Å": {"Cr–Ga": 2.71, "Hf–Cr": 2.71, "Ru–Ga": 2.71}, "neighbours": {"Hf": "4 Cr at 2.71 Å, 4 Ru at 2.71 Å and 6 Ga at 3.13 Å", "Cr": "4 Ga at 2.71 Å, 4 Hf at 2.71 Å and 6 Ru at 3.13 Å", "Ru": "4 Ga at 2.71 Å, 4 Hf at 2.71 Å and 6 Cr at 3.13 Å", "Ga": "4 Cr at 2.71 Å, 4 Ru at 2.71 Å and 6 Hf at 3.13 Å"}, "lowest_mixture_of_other_formulas": [{"formula": "HfRuGa", "space_group": "P-62m", "share_of_atoms": 0.75, "formation_energy_eV_per_atom": -0.698, "structure_is_by_analogy": true}, {"formula": "Cr", "share_of_atoms": 0.25}], "energy_above_that_mixture_meV_per_atom": 41}, "structure": {"cell": {"a": 6.263}, "sites": [["Hf", "4a", 0, 0, 0], ["Cr", "4c", 0.25, 0.25, 0.25], ["Ru", "4d", 0.75, 0.75, 0.75], ["Ga", "4b", 0.5, 0.5, 0.5]], "relaxed_in": "r²SCAN", "before_relaxation": {"source": "a calculated one from the Open Quantum Materials Database", "space_group": "F-43m", "cell": {"a": 6.288}, "sites": [["Hf", "4a", 0, 0, 0], ["Cr", "4c", 0.25, 0.25, 0.25], ["Ru", "4d", 0.75, 0.75, 0.75], ["Ga", "4b", 0.5, 0.5, 0.5]]}}, "notes_on_the_results": {"notes": ["The states at the Fermi level are averaged over about 0.1 eV. Its bands overlap so little that this average may be what gives it most of them, so they and the Sommerfeld coefficient are only rough.", "The formation energy is relative to hcp Hf, antiferromagnetic bcc Cr, hcp Ru and α-Ga.", "It has no gap, as the valence and conduction bands overlap, by at least 0.10 eV.", "With spin–orbit coupling it has no gap, as the valence and conduction bands, of both spins together, overlap by at least 0.10 eV. Without it there is none, as they overlap by at least 0.10 eV. The two overlaps come from different k-points, so a change in them needn't all be the coupling's."]}, "run_times": {"relaxation_and_ground_state": ["The learned potential PET-OMat, first guess at the structure, which DFT may not use (4 atoms): 10 s on 4 vCPUs (AMD EPYC).", "r²SCAN single point, 6 runs (spin-polarised): from 7 s (4 atoms, 5×5×5 k-mesh) to 28 s (8 atoms, 512 k-points, light settings) on 4 vCPUs, summing to 95 s.", "r²SCAN single point, 3 runs (16 atoms, spin-polarised): from 10 s (256 k-points, light settings) to 13 s (169 k-points) on 16 vCPUs (AMD EPYC), summing to 34 s.", "r²SCAN relaxation (4 atoms, 9×9×9 k-mesh, spin-polarised, 4 steps): 12 s on 4 vCPUs (AMD EPYC).", "r²SCAN relaxation, 3 runs (spin-polarised): from 10 s (4 atoms, 15×15×15 k-mesh, 4 steps) to 13 s (16 atoms, 100 k-points, 5 steps) on 16 vCPUs (AMD EPYC), summing to 36 s.", "r²SCAN single point with band energies, 3 runs (4 atoms, 15×15×15 k-mesh, spin-polarised): from 13 s (bands at 8 k-points) to 25 s (bands at 132 k-points) on 4 vCPUs, summing to 61 s.", "r²SCAN single point with band energies (4 atoms, 15×15×15 k-mesh, bands at 377 k-points, spin-polarised): 11 s on 16 vCPUs (AMD EPYC).", "r²SCAN single point with density of states (4 atoms, 13×13×13 k-mesh, spin-polarised): 18 s on 4 vCPUs (Intel Xeon).", "r²SCAN+SOC single point with density of states (4 atoms, 13×13×13 k-mesh): 21 s on 16 vCPUs (AMD EPYC).", "r²SCAN+SOC single point with band energies (4 atoms, 13×13×13 k-mesh, bands at 14 k-points): 91 s on 4 vCPUs (Intel Xeon).", "Together these used 46 vCPU-minutes."]}}